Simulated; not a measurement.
{"formula": "UIr3B2", "space_group": "P6/mmm", "property": "Bader charges", "method": {"name": "r²SCAN, with Bader's analysis of the density", "program": "our DFT code", "known_error": "In our tests on over 100 crystals, our DFT code's and VASP's mean charges of an element differed by 0.01 e in the median, and by about 0.3 e at most, in perchlorates, where our DFT code's match a calculation with all the electrons."}, "notes": ["A Bader charge is not an oxidation state: in a salt it's usually smaller, and in an alloy it also counts how the atoms share the space.", "Our own script averages the atoms' charges, and gives any maximum of the density on a bond between two like atoms of a non-metal or metalloid to those atoms.", "Electrons between the atoms, as in an electride, count as an atom's unless the density has a maximum there.", "The values leave out spin–orbit coupling.", "The remaining notes are on the crystal's structure and ground state.", "A partly filled 5f shell has several states in r²SCAN, and a calculation can end in one that is up to 0.1 eV per atom above the lowest, with another gap and another ranking of the magnetic orders. In our tests, r²SCAN's volumes for metals with moments on uranium ran from 4% too small to 7% too large.", "DFT can miss strong correlation in the 5f bands of uranium, so the real states at the Fermi level may be quite different.", "r²SCAN can give a metal moments that are too large, or that the real one lacks, and can choose the wrong order."], "caution": "The crystal's structure or ground state is in some doubt; see the notes after the results.", "structure": {"cell": {"a": 5.418, "c": 3.194}, "sites": [["U", "1a", 0, 0, 0], ["Ir", "3g", 0.5, 0, 0.5], ["B", "2c", "1/3", "2/3", 0]], "relaxed_in": "r²SCAN", "starting_structure": "a measured one from the Crystallography Open Database"}, "values": {"mean_charges_e": {"U": 1.66, "Ir": -0.57, "B": 0.03}, "mean_basin_volumes_Å3": {"U": 18.1, "Ir": 16.4, "B": 7.0}}, "ground_state": {"method": "r²SCAN", "program": "our DFT code", "energy_above_hull_meV_per_atom": 0, "magnetic_order": "antiferromagnetic", "kind_of_order_is_decided_in_this_method": false}, "notes_on_the_results": {"notes": ["The remaining notes are on the crystal's structure and ground state.", "The ground state's moments on uranium are the spins alone, without the orbital moments that spin–orbit coupling brings. The real moments on uranium, and their order, may be quite different, and in many such metals they vanish.", "The magnetic order is undecided, since the lowest states are too close to rank with confidence."]}, "run_times": {"this_property": ["Our DFT code, r²SCAN single point with Bader charges (12 atoms, 800 k-points, spin-polarised): 31 s on 16 vCPUs (AMD EPYC)."]}}